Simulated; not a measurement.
{"formula": "CeRhAl4Si2", "space_group": "P4/mmm", "property": "magnetic ground state among collinear orders", "method": {"name": "r²SCAN", "program": "dft", "known_error": "On compounds of Ce, Yb and the actinides in our tests, it told rightly whether a magnet has a net moment or is an antiferromagnet in 29 of 41, and gave moments to 30 of 43 that have no magnetic order."}, "notes": ["The moments are spins alone, and a site's is that within a sphere whose radius is about 0.4 of its atom's shortest bond.", "r²SCAN leaves the 4f electron of trivalent Ce at the Fermi level, which can make an insulator a metal. A partly filled 4f shell has several states in r²SCAN, and a calculation can end in one that is up to 0.1 eV per atom above the lowest.", "r²SCAN can give a metal moments that are too large, or that the real one lacks, and can choose the wrong order.", "The moment on Ce is the spin alone, without the orbital moment, which opposes the spin and is usually larger."], "caution": "Some of these results are doubtful; see the notes after them.", "values": {"magnetic_order": "antiferromagnetic", "kind_of_order_is_decided_in_this_method": false, "net_moment_μB_per_formula_unit": 0.0, "site_moments_μB": {"Ce": [0.92, -0.92]}, "list_of_orders_from_another_structure_or_filling": [{"order": "the ground state's order (spins opposed in half of the Ce–Ce pairs at 4.22 Å and none at 7.97 Å)", "energy_meV_per_magnetic_atom": -37}, {"order": "spins opposed in half of the Ce–Ce pairs at 4.22 Å and all at 7.97 Å", "energy_meV_per_magnetic_atom": -32}, {"order": "spins opposed in none of the Ce–Ce pairs at 4.22 Å and all at 7.97 Å", "energy_meV_per_magnetic_atom": -18.6}, {"order": "spins opposed in all of the Ce–Ce pairs at 4.22 Å and none at 7.97 Å", "energy_meV_per_magnetic_atom": -11.6}, {"order": "parallel spins", "energy_meV_per_magnetic_atom": 0}]}, "structure": {"cell": {"a": 4.223, "c": 7.99}, "sites": [["Ce", "1a", 0, 0, 0], ["Rh", "1b", 0, 0, 0.5], ["Al", "4i", 0, 0.5, 0.332], ["Si", "2h", 0.5, 0.5, 0.1431]], "relaxed_in": "r²SCAN", "starting_structure": "a calculated one from the Materials Project"}, "measured": ["The measured magnetic order is antiferromagnetic, with k = (0, 0, 1/2), at 3.2 K, by neutron diffraction, on a powder (Ghimire et al., arXiv:1503.06860, 2015).", "The measured ordered moment of its Ce atoms is 1.14 μB, at 3.2 K, by neutron diffraction, on a powder (Ghimire et al., arXiv:1503.06860, 2015). In Ce the orbital moment opposes the spin and is often the larger, so the measured moment can't be compared with a calculated spin, and any nearness of the two is chance.", "A real order can be non-collinear, or repeat over a longer distance than any of the few arrangements that are calculated.", "An ordered moment that is measured by neutrons includes the orbital part, and in an antiferromagnet is lowered by zero-point fluctuations of the spins, while a calculated one is the spin within a sphere."], "ground_state": {"method": "r²SCAN", "program": "dft", "energy_above_hull_meV_per_atom": 0}, "notes_on_the_results": {"notes": ["By their coarse meshes of k-points, the list's energies can be several meV off.", "The magnetic order is undecided, since the lowest states are too close to rank with confidence. One of them has a net moment of 0.9 μB per formula unit, and the values are for another. Spins are opposed in half of the Ce–Ce pairs at 4.22 Å and in all at 5.97 Å. The spins form alternating (100) layers, 4.2 Å apart.", "This is the lowest state found from seven collinear starts. The list's distances and energies, per Ce, are from rougher runs with fewer k-points, on the structure to which parallel spins first relaxed. With the two compared states relaxed and with the full k-points, this state lies 2.2 meV per Ce below parallel spins. The list leaves out further states, from −10.9 up.", "Parallel spins gain 81 meV per Ce by a distortion that changes the crystal's symmetry, to which an opposed order led, and the comparison allows for that. Much of that gain may come from another filling of the f orbitals, and not from the atoms' moves.", "In its magnetic order, a distortion strains the crystal by up to 0.5%, which is averaged out in the structure that is given.", "The list is from before parallel spins gained 81 meV per Ce, so its differences hold much of that gain, and aren't couplings of the spins."]}}